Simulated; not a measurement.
{"formula": "ScCoIn5", "space_group": "P4/mmm", "property": "plasma frequency and Fermi velocity", "method": {"name": "r²SCAN", "program": "The DFT code and BoltzTraP2 26.3.1", "known_error": "In our tests on 28 metals, its plasma frequencies missed the measured ones by 13% in the median and were mostly too high, most of all in the magnets Fe and FeSn, at 1.7 and 2.6 times the measured."}, "notes": ["BoltzTraP2 interpolated the bands from 858 irreducible k-points. The sums over the Fermi surface are at 300 K, without spin–orbit coupling. The plasma frequency is Drude's, unscreened. All electrons are taken to have one mean free path λ, which isn't calculated. Correlations that make electrons heavier are left out.", "The remaining notes are on the crystal's structure and ground state.", "r²SCAN puts the magnetic metals Cr, Fe and Co too low in energy beside many of their compounds, so one that has been made can seem unstable, most of all where that element is among its competing phases."], "structure": {"cell": {"a": 4.482, "c": 7.296}, "sites": [["Sc", "1a", 0, 0, 0], ["Co", "1b", 0, 0, 0.5], ["In", "1c", 0.5, 0.5, 0], ["In", "4i", 0, 0.5, 0.3019]], "relaxed_in": "r²SCAN", "starting_structure": "a calculated one from the Alexandria database"}, "values": {"plasma_frequency_eV": 4.31, "rms_fermi_velocity_1e5_m_per_s": 6.49, "resistivity_times_mean_free_path_1e-16_ohm_m2": 17.9, "lowest_plasma_frequency_eV": 3.47, "highest_plasma_frequency_eV": 4.68, "resistivity_times_mean_free_path_along_best_axis_1e-16_ohm_m2": 15.5, "resistivity_times_mean_free_path_along_worst_axis_1e-16_ohm_m2": 25.5}, "ground_state": {"method": "r²SCAN", "program": "dft", "energy_above_hull_meV_per_atom": 2, "magnetic_order": "none"}, "notes_on_the_results": {"notes": ["The plasma frequency is 4.68 eV in the ab plane and 3.47 along c, with a root mean square of 4.31. On their own k-mesh, these sums have 0.35 states per eV and atom at the Fermi level.", "The resistivity times λ is 15.5 × 10⁻¹⁶ Ω m² in the ab plane and 25.5 along c, with a harmonic mean of 17.9."]}, "run_times": {"this_property": ["r²SCAN single point with band energies, 2 runs (7 atoms, 294 k-points): 10 s (bands at 65 k-points) and 14 s (bands at 147 k-points) on 4 vCPUs (AMD EPYC).", "r²SCAN single point with band energies, 5 runs (7 atoms, 294 k-points): from 9 s (bands at 320 k-points) to 11 s (bands at 858 k-points) on 16 vCPUs (AMD EPYC), summing to 49 s.", "BoltzTraP2, band interpolation and Boltzmann transport, 4 runs (7 atoms, 5 bands): from 7 s (65 irreducible k-points) to 12 s (858 irreducible k-points) on 4 vCPUs (AMD EPYC), summing to 34 s.", "Together these used 17 vCPU-minutes."]}}